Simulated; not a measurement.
{"formula": "Cu2GeTeSe2", "space_group": "Imm2", "property": "relaxed structure and formation energy", "method": {"name": "r²SCAN", "program": "dft", "known_error": "On compounds other than oxides and halides in our tests, it missed measured formation enthalpies by 0.06 eV per atom and volumes by 1.6% on average."}, "notes": ["A learned potential took the relaxation's first steps, and DFT finished it. No distortion of lower symmetry was looked for, except any that an order of spins or orbitals brings, so the crystal may be unstable against one.", "The values with spin–orbit coupling rest on a further run, with no atom moved. All the others leave it out.", "The hull is built from a list of measured and predicted phases of these elements, in the same method. Most of those were relaxed by a learned potential and then loosely by DFT, which in a few left the potential's cell as it was.", "In our tests the cohesive energies of 22 transition metals missed by 0.4 eV per atom on average, and a compound carries its elements' errors in proportion.", "Our list of phases has no other structure of this formula, so none was compared.", "r²SCAN puts Cu's and Ag's filled d levels too high, so such a compound's gap is typically 0.6 to 1.1 eV too narrow, and can close."], "caution": "Some of these results are doubtful; see the notes after them.", "values": {"formation_energy_eV_per_atom": -0.236, "energy_above_hull_meV_per_atom": 11, "cohesive_energy_eV_per_atom": 3.4, "band_gap_eV": 0.0, "states_at_fermi_level_per_eV_per_atom": 0.03, "unenhanced_sommerfeld_coefficient_mJ_per_K2_per_mol_of_atoms": 0.06, "density_g_per_cm3": 5.79, "volume_Å3_per_atom": 23.18, "magnetic_order": "none", "formation_energy_with_spin_orbit_eV_per_atom": -0.233, "band_gap_with_spin_orbit_eV": 0.0, "states_at_fermi_level_with_spin_orbit_per_eV_per_atom": 0.03, "dimensions_of_bonding": 3, "is_polar": true, "nearest_neighbours_Å": {"Ge–Se": 2.39, "Cu–Se": 2.41, "Cu–Te": 2.58}, "neighbours": {"Cu": "3 Se at 2.41 Å and 1 Te at 2.58 Å [CuSe₃Te tetrahedron, angles 104 to 115°]", "Ge": "2 Se at 2.39 Å (118° apart) and 2 Te at 2.67 Å [GeSe₂Te₂ tetrahedron, angles 99 to 118°]", "Te": "2 Cu at 2.58 Å and 2 Ge at 2.67 Å", "Se": "1 Ge at 2.39 Å and 3 Cu at 2.41 Å"}, "shortest_distances_of_other_pairs_Å": {"Cu–Ge": 3.86, "Cu–Cu": 3.93}, "lowest_mixture_of_other_formulas": [{"formula": "Cu5Ge2Se7", "space_group": "C2", "share_of_atoms": 0.667, "formation_energy_eV_per_atom": -0.311, "structure_is_by_analogy": true}, {"formula": "Cu5Ge2Te7", "space_group": "C2", "share_of_atoms": 0.267, "formation_energy_eV_per_atom": -0.136, "structure_is_by_analogy": true}, {"formula": "GeTe", "space_group": "R-3m", "share_of_atoms": 0.067, "formation_energy_eV_per_atom": -0.066, "structure_is_from": "Alexandria"}], "energy_above_that_mixture_meV_per_atom": 11}, "structure": {"cell": {"a": 4.067, "b": 11.94, "c": 5.729}, "sites": [["Cu", "4d", 0, 0.324, 0], ["Ge", "2a", 0, 0, 0.061], ["Te", "2b", 0, 0.5, 0.2598], ["Se", "4d", 0, 0.1717, 0.2751]], "relaxed_in": "r²SCAN", "before_relaxation": {"source": "a calculated one from the Open Quantum Materials Database", "space_group": "Imm2", "cell": {"a": 4.122, "b": 12.103, "c": 5.792}, "sites": [["Cu", "4d", 0, 0.324, 0], ["Ge", "2a", 0, 0, 0.0593], ["Te", "2b", 0, 0.5, 0.2573], ["Se", "4d", 0, 0.1722, 0.2755]]}}, "notes_on_the_results": {"notes": ["The states at the Fermi level are averaged over about 0.1 eV. Its bands overlap so little that this average may be what gives it most of them, so they and the Sommerfeld coefficient are only rough.", "The formation energy is relative to fcc Cu, diamond Ge, trigonal Te and trigonal Se.", "No lower state came from starting with parallel spins.", "It has no gap, as the valence and conduction bands overlap, by at least 0.08 eV.", "With spin–orbit coupling it has no gap, as the valence and conduction bands overlap by at least 0.09 eV. Without it there is none, as they overlap by at least 0.08 eV. The two overlaps come from different k-points, so a change in them needn't all be the coupling's."]}, "run_times": {"relaxation_and_ground_state": ["The learned potential PET-MAD, first guess at the structure, which DFT may not use (6 atoms): 11 s on 4 vCPUs (AMD EPYC).", "r²SCAN single point, 5 runs (6 atoms): from 12 s (240 k-points, light settings) to 55 s (240 k-points, spin-polarised, light settings) on 4 vCPUs (AMD EPYC), summing to 2.7 min.", "r²SCAN relaxation (6 atoms, 320 k-points, 5 steps): 24 s on 16 vCPUs (AMD EPYC).", "r²SCAN single point with band energies, 2 runs (6 atoms, 320 k-points): 14 s (bands at 249 k-points) and 27 s (bands at 917 k-points) on 16 vCPUs (AMD EPYC).", "r²SCAN single point with band energies (6 atoms, 320 k-points, bands at 14 k-points): 21 s on 4 vCPUs (AMD EPYC).", "r²SCAN single point with density of states (6 atoms, 135 k-points, 1,080-point k-mesh for the density of states): 26 s on 4 vCPUs (AMD EPYC).", "r²SCAN+SOC single point with density of states (6 atoms, 135 k-points, 1,080-point k-mesh for the density of states): 52 s on 16 vCPUs (AMD EPYC).", "r²SCAN+SOC single point with band energies (6 atoms, 135 k-points, bands at 11 k-points): 67 s on 4 vCPUs (AMD EPYC).", "Together these used 50 vCPU-minutes."]}}